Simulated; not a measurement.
{"series": "decomposition of an adsorbed fragment, as the top layers change (reaction: In(CH₃)₂* → InCH₃* + CH₃*; crystal: Si; face: (001)-2×1; cover of the other sites: none; site: the two atoms of one dimer; other atom's group: CH₃)", "what_changes": "the top layers", "about": "These values are gathered from the members' own records, and the series may have further members that aren't given here. A pair of members is compared in the methods that have both. The methods disagree on it if two put it in opposite orders, each by more than any stated margin, and it's otherwise too close to tell if one is within that margin. Signs are counted likewise. A percentage is null where the mean size is within the margin. Agreement between methods doesn't show that they're right.", "quantities": [{"quantity": "the barrier from the lowest earlier minimum on the surface to the saddle, in eV", "methods_and_checks": ["Plane-wave PAW DFT on slabs in the DFT code, with no zero-point terms. A learned potential proposed the structures, r²SCAN+rVV10 converged them, and any other method is a single point on those. This sort of step missed our check against measurements. Against a barrier that we estimated from the measured lifetime of SiH₃ on Si(001) and an assumed prefactor, with zero-point terms added and the lowest of our mechanisms, r²SCAN+rVV10 was 0.34 eV too low (36% of its size). On the same structures the error was 0.34 eV (37%) in HSE06-D3(BJ), 0.53 eV (56%) in rev-vdW-DF2, 0.40 eV (43%) in RPBE. RPBE has no dispersion term, so can put a state that dispersion binds, as it does a large adsorbed molecule, far too high. The methods' agreement is therefore also counted without it."], "members": [{"member": "the crystal's own, at the two atoms of one dimer (Si–In(CH₃)₂ and Si–CH₃)", "note": "Its own record lists a doubt. ", "r²SCAN+rVV10": 0.23, "HSE06-D3(BJ)": 0.25, "rev-vdW-DF2": 0.24, "RPBE": 0.24}, {"member": "with its top layer of Ge, at the two atoms of one dimer (Ge–In(CH₃)₂ and Ge–CH₃)", "note": "Its own record lists a doubt. ", "r²SCAN+rVV10": 0.11, "HSE06-D3(BJ)": 0.16, "rev-vdW-DF2": 0.14, "RPBE": 0.21}], "agreement": {"margin": 0.03, "all methods but RPBE": {"on_each_member's_sign": {"agree": 2, "disagree": 0}, "on_each_pair's_order": {"agree": 1, "disagree": 0}}, "all methods": {"on_each_member's_sign": {"agree": 2, "disagree": 0}, "on_each_pair's_order": {"agree": 0, "disagree": 0, "too_close_to_tell": 1}}, "HSE06-D3(BJ) against r²SCAN+rVV10": {"on_each_member's_sign": {"agree": 2, "disagree": 0}, "on_each_pair's_order": {"agree": 1, "disagree": 0}, "mean_difference": 0.035, "mean_absolute_difference_as_percent_of_the_mean_size": 20.6, "mean_absolute_difference_in_changes_between_members_as_percent_of_their_mean_size": 25.0}, "rev-vdW-DF2 against r²SCAN+rVV10": {"on_each_member's_sign": {"agree": 2, "disagree": 0}, "on_each_pair's_order": {"agree": 1, "disagree": 0}, "mean_difference": 0.02, "mean_absolute_difference_as_percent_of_the_mean_size": 11.8, "mean_absolute_difference_in_changes_between_members_as_percent_of_their_mean_size": 16.7}, "RPBE against r²SCAN+rVV10": {"on_each_member's_sign": {"agree": 2, "disagree": 0}, "on_each_pair's_order": {"agree": 0, "disagree": 0, "too_close_to_tell": 1}, "mean_difference": 0.055, "mean_absolute_difference_as_percent_of_the_mean_size": 32.4, "mean_absolute_difference_in_changes_between_members_as_percent_of_their_mean_size": 75.0}}}, {"quantity": "the largest rise on the whole way from the reactants to the products, any desorption included, in eV", "methods_and_checks": ["Plane-wave PAW DFT on slabs in the DFT code, with no zero-point terms. A learned potential proposed the structures, r²SCAN+rVV10 converged them, and any other method is a single point on those. This sort of step missed our check against measurements. Against a barrier that we estimated from the measured lifetime of SiH₃ on Si(001) and an assumed prefactor, with zero-point terms added and the lowest of our mechanisms, r²SCAN+rVV10 was 0.34 eV too low (36% of its size). On the same structures the error was 0.34 eV (37%) in HSE06-D3(BJ), 0.53 eV (56%) in rev-vdW-DF2, 0.40 eV (43%) in RPBE. RPBE has no dispersion term, so can put a state that dispersion binds, as it does a large adsorbed molecule, far too high. The methods' agreement is therefore also counted without it."], "members": [{"member": "the crystal's own, at the two atoms of one dimer (Si–In(CH₃)₂ and Si–CH₃)", "note": "Its own record lists a doubt. ", "r²SCAN+rVV10": 0.23, "HSE06-D3(BJ)": 0.25, "rev-vdW-DF2": 0.24, "RPBE": 0.24}, {"member": "with its top layer of Ge, at the two atoms of one dimer (Ge–In(CH₃)₂ and Ge–CH₃)", "note": "Its own record lists a doubt. ", "r²SCAN+rVV10": 0.11, "HSE06-D3(BJ)": 0.16, "rev-vdW-DF2": 0.14, "RPBE": 0.21}], "agreement": {"margin": 0.03, "all methods but RPBE": {"on_each_member's_sign": {"agree": 2, "disagree": 0}, "on_each_pair's_order": {"agree": 1, "disagree": 0}}, "all methods": {"on_each_member's_sign": {"agree": 2, "disagree": 0}, "on_each_pair's_order": {"agree": 0, "disagree": 0, "too_close_to_tell": 1}}, "HSE06-D3(BJ) against r²SCAN+rVV10": {"on_each_member's_sign": {"agree": 2, "disagree": 0}, "on_each_pair's_order": {"agree": 1, "disagree": 0}, "mean_difference": 0.035, "mean_absolute_difference_as_percent_of_the_mean_size": 20.6, "mean_absolute_difference_in_changes_between_members_as_percent_of_their_mean_size": 25.0}, "rev-vdW-DF2 against r²SCAN+rVV10": {"on_each_member's_sign": {"agree": 2, "disagree": 0}, "on_each_pair's_order": {"agree": 1, "disagree": 0}, "mean_difference": 0.02, "mean_absolute_difference_as_percent_of_the_mean_size": 11.8, "mean_absolute_difference_in_changes_between_members_as_percent_of_their_mean_size": 16.7}, "RPBE against r²SCAN+rVV10": {"on_each_member's_sign": {"agree": 2, "disagree": 0}, "on_each_pair's_order": {"agree": 0, "disagree": 0, "too_close_to_tell": 1}, "mean_difference": 0.055, "mean_absolute_difference_as_percent_of_the_mean_size": 32.4, "mean_absolute_difference_in_changes_between_members_as_percent_of_their_mean_size": 75.0}}}, {"quantity": "the reaction energy, in eV", "methods_and_checks": ["Plane-wave PAW DFT on slabs in the DFT code, with no zero-point terms. A learned potential proposed the structures, r²SCAN+rVV10 converged them, and any other method is a single point on those. This sort of step missed our check against measurements. Against a barrier that we estimated from the measured lifetime of SiH₃ on Si(001) and an assumed prefactor, with zero-point terms added and the lowest of our mechanisms, r²SCAN+rVV10 was 0.34 eV too low (36% of its size). On the same structures the error was 0.34 eV (37%) in HSE06-D3(BJ), 0.53 eV (56%) in rev-vdW-DF2, 0.40 eV (43%) in RPBE. RPBE has no dispersion term, so can put a state that dispersion binds, as it does a large adsorbed molecule, far too high. The methods' agreement is therefore also counted without it."], "members": [{"member": "the crystal's own, at the two atoms of one dimer (Si–In(CH₃)₂ and Si–CH₃)", "note": "Its own record lists a doubt.", "r²SCAN+rVV10": -1.8, "HSE06-D3(BJ)": -1.73, "rev-vdW-DF2": -1.66, "RPBE": -1.63}, {"member": "with its top layer of Ge, at the two atoms of one dimer (Ge–In(CH₃)₂ and Ge–CH₃)", "note": "Its own record lists a doubt. ", "r²SCAN+rVV10": -1.19, "HSE06-D3(BJ)": -1.13, "rev-vdW-DF2": -1.01, "RPBE": -1.01}], "agreement": {"margin": 0.03, "all methods but RPBE": {"on_each_member's_sign": {"agree": 2, "disagree": 0}, "on_each_pair's_order": {"agree": 1, "disagree": 0}}, "all methods": {"on_each_member's_sign": {"agree": 2, "disagree": 0}, "on_each_pair's_order": {"agree": 1, "disagree": 0}}, "HSE06-D3(BJ) against r²SCAN+rVV10": {"on_each_member's_sign": {"agree": 2, "disagree": 0}, "on_each_pair's_order": {"agree": 1, "disagree": 0}, "mean_difference": 0.065, "mean_absolute_difference_as_percent_of_the_mean_size": 4.3, "mean_absolute_difference_in_changes_between_members_as_percent_of_their_mean_size": 1.6}, "rev-vdW-DF2 against r²SCAN+rVV10": {"on_each_member's_sign": {"agree": 2, "disagree": 0}, "on_each_pair's_order": {"agree": 1, "disagree": 0}, "mean_difference": 0.16, "mean_absolute_difference_as_percent_of_the_mean_size": 10.7, "mean_absolute_difference_in_changes_between_members_as_percent_of_their_mean_size": 6.6}, "RPBE against r²SCAN+rVV10": {"on_each_member's_sign": {"agree": 2, "disagree": 0}, "on_each_pair's_order": {"agree": 1, "disagree": 0}, "mean_difference": 0.175, "mean_absolute_difference_as_percent_of_the_mean_size": 11.7, "mean_absolute_difference_in_changes_between_members_as_percent_of_their_mean_size": 1.6}}}]}